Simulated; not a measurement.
{"material": "P4/nmm ZrSiS(001) on Pm-3m ScPt(110)", "family": "joints between two conductors", "design": {"substrate": "ScPt", "film": "ZrSiS", "fit": 1}, "method": "One abrupt interface between two stoichiometric slabs in vacuum, at 0 K, with the film strained to the substrate. Indices are on the axes of each space group's standard setting. Each crystal was relaxed beforehand in r²SCAN+rVV10 in VASP. The learned potential PET-MAD ranked its faces and endings, and with D3 chose the arrangement, and but for magnetic metals and some other magnets set the film's thinning and inner displacements and each slab's far face, which DFT holds as they are. r²SCAN+rVV10 in our DFT code (PAW, 480 eV, dipole correction) relaxed up to 6 Å on each side of the interface, and the same atoms of each slab alone, for up to three pairs of endings. The values are those of the pair with the highest work of separation less the cost of its two cuts, which is the potential's less what the bare slabs gain in DFT.", "check_against_measurements": {"summary": "The works were compared with published values for 30 pairs. The 6 pairs of solid elements, whose values rest on estimated surface energies, were 0.27 J/m² off (root mean square), but the 24 of a metal on a carbide, nitride or boride, mostly measured as liquid drops and then raised by 28% (the median by which the solid metals' calculated surface energies exceed their liquids' measured surface tensions), were 1.3 J/m² too high on average, and their differences hardly beat predicting none (1.15 against 1.26 J/m²). The work functions of 41 faces, nearly all of elements, were 0.31 eV off, and 0.11 eV too low on average. Works between other compounds, and the distance, are unchecked. About a fifth of the library was added after this comparison: most of its magnets, ordered alloys and semimetals, every crystal of over 24 atoms, and those with Pr, Nd or a noble gas.", "properties": {"work of separation": {"bar": "missed, with an error in a change of 1.18 J/m², against a bar of 0.45 and 1.44 for predicting no change", "least_change_taken_as_resolved": "1.45 J/m²"}, "contact potential": {"bar": "missed, with an error in a change of 0.41 eV, against a bar of 0.30 and 0.82 for predicting no change", "least_change_taken_as_resolved": "0.45 eV"}}}, "warnings": ["Nothing tests how far the two crystals would react in time, or whether this interface could be grown. Other faces, endings or oxygen contents can give very different values."], "caution": "Some of these results are doubtful; see the notes after them.", "substrate": {"formula": "ScPt", "space_group": "Pm-3m", "lattice_lengths_A": [3.282, 3.282, 3.282], "face": "(110)", "cells_in_the_ending": 1, "outer_planes_before_relaxing": "ScPt, ScPt at 2.3 Å", "on_the_relaxed_bare_face": "each element's outermost atom lies at a depth of 0.0 Å for Sc and 0.3 Å for Pt", "bare_work_function_eV": 3.69}, "film": {"formula": "ZrSiS", "space_group": "P4/nmm", "lattice_lengths_A": [3.544, 3.544, 8.116], "face": "(001)", "cells_in_the_ending": 1, "outer_planes_before_relaxing": "S, Zr at 0.9 Å", "on_the_relaxed_bare_face": "each element's outermost atom lies at a depth of 0.0 Å for S, 1.0 Å for Zr and 3.1 Å for Si", "note": "The lattice lengths are the unstrained crystal's, and the bare levels the strained film's.", "bare_work_function_eV": 4.85}, "fit": "6 cells of ZrSiS(001) on 5 of ScPt(110), with [120] along [1-1-2], in 76.2 Å² and 122 atoms; the film is strained by +3.5% and −2.4% in the plane and −0.1% along its normal", "values": {"work_of_separation_J_per_m2": 1.37, "shortest_distance_across_A": 2.46, "contact_potential_eV": 1.15}, "standard_errors": {}, "definitions": {"work_of_separation_J_per_m2": "The energy to part the interface into two relaxed slabs, with the film still strained.", "shortest_distance_across_A": "The shortest distance between an atom of the substrate and one of the film.", "contact_potential_eV": "The film's work function less the substrate's, on the bare faces that join."}, "search": ["the learned potential PET-MAD, with D3's dispersion, relaxed 32 placings, and has a work of separation of 1.51 J/m² for this one", "ScPt ends, before relaxing and in one cell of its face, in ScPt, ScPt at 2.3 Å", "ZrSiS ends, before relaxing and in one cell of its face, in S, Zr at 0.9 Å"], "other_endings": [], "bonding": "shortest distance across 2.46 Å (S–Sc, the film's atom first); contacts within 1.17 times their covalent radii and 0.7 Å of both atoms' shortest: S–Sc 11.8 per nm² at 2.46–3.04 Å, S–Pt 2.6 per nm² at 2.49 Å, Zr–Pt 2.6 per nm² at 3.61 Å", "structure": {"cell_A": [[-6.564, 4.642, 0.0], [-3.282, -9.283, 0.0], [0.0, 0.0, 40.32]], "symbols": "Sc Pt Sc Pt Sc Pt Sc Pt Sc Pt Sc Pt Sc Pt Sc Pt Sc Pt Sc Pt Sc Pt Sc Pt Sc Pt Sc Pt Sc Pt Sc Pt Sc Pt Sc Pt Sc Pt Sc Pt Sc Pt Sc Pt Sc Pt Sc Pt Sc Pt S Zr Si Si Zr S S Zr Si Si Zr S S Zr Si Si Zr S S Zr Si Si Zr S S Zr Si Si Zr S S Zr Si Si Zr S S Zr Si Si Zr S S Zr Si Si Zr S S Zr Si Si Zr S S Zr Si Si Zr S S Zr Si Si Zr S S Zr Si Si Zr S", "substrate_atoms": 50, "positions_from_the_learned_potential_A": [[-6.56, -4.65, 7.26], [-4.92, -2.33, 7.52], [-6.56, -2.33, 9.61], [-4.93, -4.65, 9.56], [-6.56, -4.64, 11.9], [-4.92, -2.32, 11.9], [-6.55, -2.33, 14.16], [-4.88, -4.68, 14.33], [-6.47, -4.56, 16.65], [-4.93, -2.32, 16.21], [-6.56, -0.01, 7.26], [-4.92, 2.31, 7.52], [-6.56, 2.31, 9.61], [-4.93, -0.01, 9.56], [-6.56, -0.0, 11.9], [-4.92, 2.32, 11.9], [-6.55, 2.35, 14.14], [-4.97, 0.03, 14.33], [-6.63, 0.06, 16.6], [-4.87, 2.42, 16.31], [-3.28, -4.65, 7.26], [-1.64, -2.33, 7.52], [-3.28, -2.33, 9.61], [-8.21, -0.01, 9.56], [-3.28, -4.64, 11.9], [-1.64, -2.32, 11.9], [-3.29, -2.33, 14.16], [-8.2, -0.0, 14.26], [-3.21, -4.71, 16.6], [-1.55, -2.28, 16.18], [-3.28, -0.01, 7.26], [-4.92, -6.97, 7.52], [-3.28, 2.31, 9.61], [-1.64, -0.01, 9.56], [-3.28, -0.0, 11.9], [-4.92, -6.96, 11.9], [-3.29, 2.31, 14.17], [-1.77, 0.05, 14.29], [-3.37, -0.1, 16.65], [-4.99, -7.08, 16.31], [-6.56, 4.63, 7.26], [-8.2, -2.33, 7.52], [-3.28, -6.97, 9.61], [-8.21, -4.65, 9.56], [0.0, 0.0, 11.9], [-8.21, -2.32, 11.9], [-3.3, -7.0, 14.15], [-8.08, -4.69, 14.3], [-9.84, -4.64, 16.49], [-8.28, -2.37, 16.17], [-5.75, -0.78, 33.06], [-4.93, 1.54, 32.11], [-4.11, -0.01, 29.95], [-6.57, 0.77, 29.96], [-5.75, -0.78, 27.8], [-4.93, 1.54, 26.92], [-5.75, -0.78, 24.94], [-4.92, 1.54, 24.06], [-4.1, -0.0, 21.9], [-6.57, 0.76, 21.9], [-5.71, -0.81, 19.78], [-4.9, 1.45, 18.62], [-7.39, -5.42, 33.06], [-6.57, -3.1, 32.11], [-5.75, -4.65, 29.95], [-8.21, -3.88, 29.96], [-7.39, -5.43, 27.8], [-6.57, -3.1, 26.92], [-7.39, -5.42, 24.94], [-6.57, -3.1, 24.06], [-5.75, -4.65, 21.9], [-8.21, -3.88, 21.91], [-7.4, -5.46, 19.78], [-6.62, -3.14, 18.82], [-2.47, -6.97, 33.06], [-1.64, -4.65, 32.11], [-7.39, -1.56, 29.95], [-3.29, -5.42, 29.96], [-9.03, -2.33, 27.8], [-8.21, -0.01, 26.92], [-9.03, -2.33, 24.94], [-8.21, -0.01, 24.06], [-7.39, -1.56, 21.89], [-3.29, -5.41, 21.9], [-9.02, -2.32, 19.75], [-1.65, -4.65, 18.76], [-4.11, -3.87, 33.06], [-3.28, -1.55, 32.11], [-2.47, -3.1, 29.95], [-4.93, -2.33, 29.96], [-4.1, -3.88, 27.8], [-3.28, -1.56, 26.92], [-4.11, -3.88, 24.94], [-3.28, -1.55, 24.06], [-2.46, -3.1, 21.89], [-4.93, -2.33, 21.93], [-4.15, -3.84, 19.78], [-3.24, -1.52, 18.82], [-0.82, -2.33, 33.06], [-0.0, -0.0, 32.11], [-5.75, 3.09, 29.95], [-1.64, -0.78, 29.96], [-7.39, 2.31, 27.8], [-6.57, 4.63, 26.92], [-7.39, 2.31, 24.94], [-6.57, 4.63, 24.06], [-5.75, 3.07, 21.9], [-1.64, -0.77, 21.91], [-0.83, -2.34, 19.75], [-0.0, -0.01, 18.95], [-2.47, 0.77, 33.06], [-4.93, -6.19, 32.11], [-4.11, -7.74, 29.95], [-3.29, 2.31, 29.96], [-2.46, 0.76, 27.8], [-4.93, -6.2, 26.92], [-2.46, 0.77, 24.94], [-4.92, -6.2, 24.06], [-4.1, -7.73, 21.9], [-3.29, 2.31, 21.92], [-2.45, 0.81, 19.78], [-4.95, -6.1, 18.62]], "relaxed_positions_A": [[-6.56, -4.65, 7.26], [-4.92, -2.33, 7.52], [-6.56, -2.33, 9.61], [-4.93, -4.65, 9.56], [-6.56, -4.64, 11.9], [-4.92, -2.32, 11.9], [-6.55, -2.31, 14.17], [-4.88, -4.69, 14.28], [-6.5, -4.53, 16.62], [-4.92, -2.32, 16.27], [-6.56, -0.01, 7.26], [-4.92, 2.31, 7.52], [-6.56, 2.31, 9.61], [-4.93, -0.01, 9.56], [-6.56, 0.0, 11.9], [-4.92, 2.32, 11.9], [-6.55, 2.35, 14.16], [-4.97, 0.05, 14.28], [-6.63, 0.06, 16.56], [-4.86, 2.49, 16.36], [-3.28, -4.65, 7.26], [-1.64, -2.33, 7.52], [-3.28, -2.33, 9.61], [-8.21, -0.01, 9.56], [-3.28, -4.64, 11.9], [-1.64, -2.32, 11.9], [-3.3, -2.33, 14.17], [-8.21, 0.0, 14.21], [-3.22, -4.7, 16.56], [-1.57, -2.28, 16.2], [-3.28, -0.01, 7.26], [-4.92, -6.97, 7.52], [-3.28, 2.31, 9.61], [-1.64, -0.01, 9.56], [-3.28, 0.0, 11.9], [-4.92, -6.96, 11.9], [-3.28, 2.32, 14.2], [-1.72, 0.04, 14.21], [-3.35, -0.12, 16.62], [-4.99, -7.13, 16.36], [-6.56, 4.63, 7.26], [-8.2, -2.33, 7.52], [-3.28, -6.97, 9.61], [-8.21, -4.65, 9.56], [0.0, 0.0, 11.9], [-8.21, -2.32, 11.9], [-3.3, -6.99, 14.16], [-8.12, -4.68, 14.21], [-9.85, -4.64, 16.49], [-8.28, -2.36, 16.2], [-5.75, -0.78, 33.08], [-4.93, 1.55, 32.13], [-4.11, -0.01, 29.97], [-6.57, 0.77, 29.99], [-5.75, -0.78, 27.82], [-4.93, 1.54, 26.94], [-5.75, -0.78, 24.96], [-4.93, 1.54, 24.08], [-4.1, 0.0, 21.89], [-6.56, 0.76, 21.89], [-5.71, -0.82, 19.76], [-4.88, 1.45, 18.62], [-7.39, -5.42, 33.08], [-6.57, -3.1, 32.13], [-5.75, -4.65, 29.97], [-8.21, -3.87, 29.99], [-7.39, -5.42, 27.82], [-6.57, -3.1, 26.94], [-7.39, -5.42, 24.96], [-6.57, -3.1, 24.08], [-5.75, -4.65, 21.89], [-8.21, -3.87, 21.92], [-7.41, -5.45, 19.77], [-6.61, -3.14, 18.82], [-2.47, -6.97, 33.08], [-1.64, -4.64, 32.13], [-7.39, -1.55, 29.97], [-3.29, -5.42, 29.99], [-9.03, -2.33, 27.82], [-8.21, -0.01, 26.94], [-9.03, -2.32, 24.96], [-8.21, -0.0, 24.08], [-7.39, -1.56, 21.89], [-3.29, -5.41, 21.89], [-9.01, -2.33, 19.74], [-1.64, -4.65, 18.74], [-4.11, -3.87, 33.08], [-3.28, -1.55, 32.13], [-2.47, -3.1, 29.97], [-4.93, -2.33, 29.99], [-4.1, -3.88, 27.82], [-3.28, -1.55, 26.94], [-4.11, -3.87, 24.96], [-3.28, -1.55, 24.08], [-2.46, -3.09, 21.89], [-4.93, -2.32, 21.92], [-4.14, -3.83, 19.76], [-3.24, -1.51, 18.81], [-0.83, -2.32, 33.08], [-0.0, -0.0, 32.13], [-5.75, 3.09, 29.97], [-1.65, -0.78, 29.99], [-7.39, 2.31, 27.82], [-6.57, 4.64, 26.94], [-7.39, 2.32, 24.96], [-6.57, 4.64, 24.08], [-5.75, 3.07, 21.89], [-1.64, -0.78, 21.92], [-0.84, -2.32, 19.74], [-0.0, -0.0, 18.95], [-2.47, 0.77, 33.08], [-4.93, -6.19, 32.13], [-4.11, -7.74, 29.97], [-3.29, 2.32, 29.99], [-2.46, 0.77, 27.82], [-4.93, -6.2, 26.94], [-2.46, 0.77, 24.96], [-4.93, -6.19, 24.08], [-4.1, -7.72, 21.89], [-3.28, 2.32, 21.91], [-2.44, 0.8, 19.78], [-4.97, -6.1, 18.62]], "largest_force_eV_per_A": 0.024}, "notes_on_the_results": {"warnings": ["ZrSiS has few states at its Fermi level, which its faces, strain or doping can therefore move, and it's calculated without spin–orbit coupling."]}, "run_times": ["structure search with the learned potential PET-MAD and D3 (122 atoms): 149 s on 16 vCPUs (AMD EPYC).", "r²SCAN+rVV10 relaxation of a slab in our DFT code, 3 runs (50 to 122 atoms): 15 to 159 s each on 16 vCPUs (AMD EPYC).", "r²SCAN+rVV10 single point of a slab in our DFT code (122 atoms): 486 s on 60 vCPUs (Intel Xeon).", "r²SCAN+rVV10 single point of a slab in our DFT code, 2 runs (50 to 72 atoms): 132 to 212 s each on 16 vCPUs (Intel Xeon)."]}